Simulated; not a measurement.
{"formula": "TiTaCuAu", "space_group": "P4mm", "property": "relaxed structure and formation energy", "method": {"name": "r²SCAN", "program": "our DFT code", "known_error": "On alloys and other crystals with few anions or none in our tests, it missed measured formation enthalpies by 0.05 eV per atom and volumes by 1.5% on average. Its competing phases and elements may have used any of our builds. Put on one zero, their energies agreed within 0.13 meV per atom in nine of ten, but about one magnetic run in fifty ended in another state."}, "notes": ["A learned potential took the relaxation's first steps, and DFT finished it. No distortion of lower symmetry was looked for, except any that an order of spins or orbitals brings, so the crystal may be unstable against one.", "The values with spin–orbit coupling rest on a further run, with no atom moved. All the others leave it out. In our tests on six compounds, our DFT code and VASP differed by 0.01 eV per atom on average in the coupling's effect on the formation energy.", "The hull is built from a list of measured and predicted phases of these elements, in the same method. Most of those were relaxed by a learned potential and then loosely by DFT, which in a few left the potential's cell as it was.", "In our tests the cohesive energies of 22 transition metals missed by 0.4 eV per atom on average, and a compound carries its elements' errors in proportion.", "The states at the Fermi level are averaged over about 0.1 eV.", "Our list of phases has no other structure of this formula, so none was compared."], "values": {"formation_energy_eV_per_atom": -0.193, "energy_above_hull_meV_per_atom": 48, "cohesive_energy_eV_per_atom": 5.18, "band_gap_eV": 0.0, "states_at_fermi_level_per_eV_per_atom": 0.4, "unenhanced_sommerfeld_coefficient_mJ_per_K2_per_mol_of_atoms": 0.94, "density_g_per_cm3": 12.89, "volume_Å3_per_atom": 15.76, "magnetic_order": "none", "formation_energy_with_spin_orbit_eV_per_atom": -0.214, "band_gap_with_spin_orbit_eV": 0.0, "states_at_fermi_level_with_spin_orbit_per_eV_per_atom": 0.44, "dimensions_of_bonding": 3, "is_polar": true, "nearest_neighbours_Å": {"Ta–Cu": 2.67, "Cu–Au": 2.7, "Ti–Au": 2.73}, "neighbours": {"Ti": "4 Au at 2.73 Å, 4 Ta at 2.85 Å, 2 Cu at 2.94 and 3.10 Å and 4 Ti at 3.23 Å", "Ta": "4 Cu at 2.67 Å, 2 Au at 2.84 and 3.21 Å, 4 Ti at 2.85 Å and 4 Ta at 3.23 Å", "Cu": "4 Ta at 2.67 Å, 4 Au at 2.70 Å and 2 Ti at 2.94 and 3.10 Å", "Au": "4 Cu at 2.70 Å, 4 Ti at 2.73 Å and 2 Ta at 2.84 and 3.21 Å"}, "shortest_distances_of_other_pairs_Å": {"Cu–Cu": 3.23, "Au–Au": 3.23}, "lowest_mixture_of_other_formulas": [{"formula": "TiAu", "space_group": "Pmma", "share_of_atoms": 0.5, "formation_energy_eV_per_atom": -0.478, "structure_is_from": "the Materials Project"}, {"formula": "Ta", "space_group": "P-42_1m", "share_of_atoms": 0.25, "formation_energy_eV_per_atom": -0.01, "lies_below_the_elements_reference": true, "structure_is_from": "the Materials Project"}, {"formula": "Cu", "share_of_atoms": 0.25}], "energy_above_that_mixture_meV_per_atom": 48}, "structure": {"cell": {"a": 3.229, "c": 6.046}, "sites": [["Ti", "1a", 0, 0, 0], ["Ta", "1b", 0.5, 0.5, 0.2832], ["Cu", "1a", 0, 0, 0.5135], ["Au", "1b", 0.5, 0.5, 0.7526]], "relaxed_in": "r²SCAN", "before_relaxation": {"source": "a calculated one from the Alexandria database", "space_group": "P4mm", "cell": {"a": 3.266, "c": 6.055}, "sites": [["Ti", "1a", 0, 0, 0], ["Ta", "1b", 0.5, 0.5, 0.2784], ["Cu", "1a", 0, 0, 0.5087], ["Au", "1b", 0.5, 0.5, 0.7509]]}}, "notes_on_the_results": {"notes": ["The formation energy is relative to ω-Ti (lower in r²SCAN than its usual form), bcc Ta, fcc Cu and fcc Au.", "No lower state came from starting with parallel or opposed spins."]}, "run_times": {"relaxation_and_ground_state": ["The learned potential PET-MAD, first guess at the structure, which DFT may not use (4 atoms): 11 s on 4 vCPUs (Intel Xeon).", "Our DFT code, r²SCAN single point, 10 runs: from 6 s (4 atoms, 486 k-points, light settings) to 29 s (8 atoms, 256 k-points, spin-polarised, light settings) on 4 vCPUs (AMD EPYC), summing to 2.5 min.", "Our DFT code, r²SCAN relaxation (4 atoms, 576 k-points, 6 steps): 17 s on 4 vCPUs (AMD EPYC).", "Our DFT code, r²SCAN relaxation (4 atoms, 3,388 k-points, 3 steps): 15 s on 16 vCPUs (AMD EPYC).", "Our DFT code, r²SCAN single point with band energies (4 atoms, 720 k-points, bands at 306 k-points): 13 s on 4 vCPUs (AMD EPYC).", "Our DFT code, r²SCAN single point with density of states (4 atoms, 2,250 k-points): 19 s on 4 vCPUs (AMD EPYC).", "Our DFT code, r²SCAN+SOC single point with density of states (4 atoms, 2,250 k-points): 20 s on 16 vCPUs (AMD EPYC).", "Together these used 23 vCPU-minutes."]}}